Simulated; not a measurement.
{"step": "N–H + H′₂ → N–H′ + HH′", "site": "a dangling bond on N, backed by two Al and one Ga", "place": "0.8 Å into the Al₀.₂₅Ga₀.₇₅N from interface 2, the N face, (000-1), of Al₀.₂₅Ga₀.₇₅N under SiO₂", "stack": "SiO₂ on the polar faces of Al₀.₂₅Ga₀.₇₅N", "series": ["the step X–H + H′₂ → X–H′ + HH′ (X is the site's own atom), at the dangling bonds in a stack of SiO₂ on the polar faces of Al₀.₂₅Ga₀.₇₅N"], "model": "The clean cell has 266 atoms and is 11.5 × 11.5 Å in the plane. It repeats 12 Å of Al₀.₂₅Ga₀.₇₅N and 13 Å of amorphous SiO₂, with no vacuum. In the plane the Al₀.₂₅Ga₀.₇₅N has r²SCAN's lattice constant of GaN (a = 3.184 Å). About a quarter of each plane's cations are Al, at random, but its band edges are an ordered alloy's. The film is one small, fully bonded network of about 2.3 g/cm³, which stands in for the glass. Interface 1 has nine Ga–O and three Al–O bonds to the film. Interface 2 has seven N–Si and four N–Ga bonds to the film, with four Ga atoms in the film beside it. Both faces' bonding was chosen by counting electrons, to fill every bond and to offset the crystal's polarisation. The cell has one threefold Al atom and three threefold O atoms. The cell began with the bonds of a model of SiO₂ on the polar faces of GaN. That is one of 48 networks that were annealed by switching bonds under a model of springs, with six H atoms on chosen sorts of site. The learned potential PET-MAD relaxed the lowest, and r²SCAN chose among eight for a low energy, a clean gap, a small field in the channel and a usual density. The cell was aged until 47 anneals and pushes with PET-MAD proposed nothing that r²SCAN put 0.01 eV lower. r²SCAN then relaxed its atoms and its period. A real interface has many local structures, and this is only one.", "method": "Plane-wave PAW DFT in our DFT code, with waves that fade out about a cutoff of 510 eV and end at 561, the one k-point (¼, ¼, ¼) and 0.01 eV of Gaussian smearing. A model of springs sketched routes for this step, with its possible partners and the sides from which they meet. PET-MAD and another learned potential followed those, and proposed 2 routes. The meta-GGA r²SCAN took a single point at each one's top, and relaxed the ends of each, with all atoms free in a fixed lattice. It ran a climbing-image nudged elastic band of five inner images on 2 of them, and the one with about the lowest top is given, with a preference for the named bonds and for low ends. The screened hybrid HSE06 then relaxed that route's ends and band again. The values in the double range-separated hybrid HISS are single points on HSE06's structures. The values in r²SCAN+rVV10 and the GGA RPBE are single points on r²SCAN's structures. The periodic images of each stage's fitted dipole are removed by this study's own model of layered dielectrics. Every functional's start, top and end were solved with a search for lower electronic states. This is one step at one site of one model, and another mechanism can be lower. The energies have no vibrations, tunnelling or temperature.", "known_errors": "Against 10 measured activation energies of H₂'s reaction with dangling bonds and of the H's loss, with zero-point terms, HSE06 was 0.35 eV off on average (16% of their size). That missed our marks, but beat predicting no change between like cases. The others' mean misses were: HISS 0.36 eV (17%), r²SCAN 0.39 eV (18%). At the Si and Ge of a channel, its barriers counted from H₂ in the gas were on average 0.33 eV too low (21%), and its energies to free an H atom 0.48 eV too high (18%). Some of the measured barriers count from H₂ dissolved in the oxide, which could move that first error by 0.1 eV (6%) either way. Those are all in Si, SiGe, SiC or SiO₂, and no other material's, passivant's or step's energy was checked. In 162 cases drawn at random, a wider search from another seed found a top over 0.1 eV lower in r²SCAN for 11, by up to 1.05 eV (65% of its barrier). In 124 cases, VASP's r²SCAN barrier on the same structures differed by 0.01 eV on average (0.9%).", "conventions": "The reaction energy is the end's less the start's. Each is this route's own local minimum, with the reactants or the products side by side, and their lowest form can lie well under it. Atoms keep their numbers in the clean stack, but for added ones and the site's own H, which follow those, and z runs across the layers. Each near atom is given in one periodic image, so a bond may cross the cell's edge. An IAO charge is an atom's charge in our DFT code's intrinsic atomic orbitals.", "bonds_in_HSE06": {"broken": ["N15–H267", "H268–H269"], "formed": ["N15–H268", "H267–H269"]}, "barrier_eV": {"HSE06": 1.55, "HISS": 1.76, "r²SCAN": 1.52, "r²SCAN+rVV10": 1.51, "RPBE": 1.4}, "reverse_barrier_eV": {"HSE06": 1.55, "HISS": 1.76, "r²SCAN": 1.52, "r²SCAN+rVV10": 1.51, "RPBE": 1.4}, "reaction_energy_eV": {"HSE06": 0.0, "HISS": 0.0, "r²SCAN": 0.0, "r²SCAN+rVV10": 0.0, "RPBE": 0.0}, "eV over the neutral passivated site alone and H₂ in the gas": {"start": {"HSE06": 0.67, "HISS": 0.57, "r²SCAN": 0.58, "r²SCAN+rVV10": 0.47, "RPBE": 1.11}, "top": {"HSE06": 2.22, "HISS": 2.32, "r²SCAN": 2.1, "r²SCAN+rVV10": 1.98, "RPBE": 2.51}, "end": {"HSE06": 0.67, "HISS": 0.57, "r²SCAN": 0.58, "r²SCAN+rVV10": 0.47, "RPBE": 1.11}}, "agreement_of_the_functionals": {"spread_of_the_barrier": "0.36 eV, or 23% of HSE06's barrier", "all_give_the_reaction_energy_one_sign": true}, "paths": {"HSE06": {"distance_along_it_angstrom": [0.0, 1.55, 2.81, 4.09, 5.41, 6.74, 7.88], "uncorrected_energy_eV": [0.0, 0.1, 1.55, 1.16, 1.09, 1.15, 0.0], "lengths_angstrom": {"N15–H267": [1.02, 1.03, 1.46, 2.42, 3.25, 3.68, 3.77], "N15–H268": [3.65, 2.85, 2.51, 2.85, 2.95, 1.85, 1.02], "H267–H269": [2.8, 1.9, 0.9, 0.75, 0.75, 0.73, 0.73], "H268–H269": [0.73, 0.74, 1.0, 1.39, 1.51, 2.43, 2.64]}}, "r²SCAN": {"distance_along_it_angstrom": [0.0, 1.64, 2.86, 4.15, 5.51, 6.85, 7.98], "uncorrected_energy_eV": [0.0, 0.14, 1.52, 1.19, 1.11, 1.16, 0.0], "lengths_angstrom": {"N15–H267": [1.03, 1.03, 1.48, 2.42, 3.29, 3.7, 3.86], "N15–H268": [3.67, 2.85, 2.54, 2.88, 2.95, 1.82, 1.03], "H267–H269": [2.84, 1.88, 0.9, 0.75, 0.74, 0.73, 0.73], "H268–H269": [0.73, 0.74, 1.01, 1.4, 1.53, 2.46, 2.63]}}}, "hydrogen's_vibrations_in_r²SCAN": {"moving_atoms_with_all_others_held": ["H267", "H268", "H269"], "harmonic_modes_per_cm": {"start": [254, 354, 441, 553, 764, 942, 1041, 3250, 4531], "top": ["1162i", 580, 1053, 1144, 1271, 1367, 1391, 1670, 2555], "end": [248, 357, 441, 551, 761, 944, 1043, 3246, 4531]}, "zero_point_energy_to_add_eV": {"barrier": {"H": -0.068, "D": -0.048}, "reverse_barrier": {"H": -0.068, "D": -0.048}, "reaction_energy": {"H": -0.001, "D": 0.0}}}, "rates": {"about": "Estimates as (kT/h) exp(−barrier/kT), with any zero-point term above, and with no entropy or tunnelling. They are for atoms that already lie as at that end, so the supply of a reactant isn't in them. A barrier under 0.15 eV has none, nor has a path with no top between its ends, or an end that is held or that lies over a dip. The isotope ratio is from the harmonic partition functions of the modes above. An error of 0.1 eV is a factor of 18 at 125 °C, and of 6 at 400 °C.", "forward at 125 °C": {"log10_per_second": {"HSE06": -5.8, "HISS": -8.5, "r²SCAN": -5.5, "r²SCAN+rVV10": -5.3, "RPBE": -3.9}, "spread_in_decades": 4.6, "rate_over_that_with_D_for_every_moving_H": 3.3}, "forward at 400 °C": {"log10_per_second": {"HSE06": 2.1, "HISS": 0.5, "r²SCAN": 2.3, "r²SCAN+rVV10": 2.4, "RPBE": 3.2}, "spread_in_decades": 2.7, "rate_over_that_with_D_for_every_moving_H": 2.6}, "reverse at 125 °C": {"log10_per_second": {"HSE06": -5.8, "HISS": -8.5, "r²SCAN": -5.5, "r²SCAN+rVV10": -5.3, "RPBE": -3.9}, "spread_in_decades": 4.6, "rate_over_that_with_D_for_every_moving_H": 3.3}, "reverse at 400 °C": {"log10_per_second": {"HSE06": 2.1, "HISS": 0.5, "r²SCAN": 2.3, "r²SCAN+rVV10": 2.4, "RPBE": 3.2}, "spread_in_decades": 2.7, "rate_over_that_with_D_for_every_moving_H": 2.6}}, "electrons_in_HSE06": {"gap of Al₀.₂₅Ga₀.₇₅N, eV": 3.72, "start": {"iao_charges": {"H267": 0.33, "H268": 0.02, "H269": -0.02, "N15": -0.94}}, "top": {"iao_charges": {"H267": 0.18, "H268": 0.29, "H269": -0.07, "N15": -1.02}, "localised orbitals over the valence edge of Al₀.₂₅Ga₀.₇₅N": [{"eV": 0.43, "spin": "both", "filling": 1.0, "largest_shares": {"N15": 0.36, "H269": 0.16, "H267": 0.07, "O166": 0.06}}]}, "end": {"iao_charges": {"H267": -0.02, "H268": 0.33, "H269": 0.02, "N15": -0.94}}}, "ends_in_HSE06": {"start": [{"atom": "H267", "bonds_angstrom": {"N15": 1.025}}, {"atom": "H268", "bonds_angstrom": {"H269": 0.734}}, {"atom": "H269", "bonds_angstrom": {"H268": 0.734}}, {"atom": "N15", "bonds_angstrom": {"H267": 1.025, "Al22": 1.901, "Al30": 1.909, "Ga29": 1.95}, "bond_angles_degrees": [102.2, 104.6, 106.0, 112.1, 115.0, 115.4]}], "end": [{"atom": "H267", "bonds_angstrom": {"H269": 0.734}}, {"atom": "H268", "bonds_angstrom": {"N15": 1.025}}, {"atom": "H269", "bonds_angstrom": {"H267": 0.734}}, {"atom": "N15", "bonds_angstrom": {"H268": 1.025, "Al22": 1.901, "Al30": 1.909, "Ga29": 1.95}, "bond_angles_degrees": [102.2, 104.6, 105.9, 112.1, 114.9, 115.4]}]}, "near_atoms_in_HSE06_angstrom": {"start": {"H269": [0.64, -0.07, -1.39], "H267": [0.1, 0.36, 1.33], "H268": [0.36, 0.6, -1.29], "O166": [-1.16, 1.67, 0.21], "O164": [1.69, -1.44, -0.12], "N15": [0.16, 0.26, 2.34], "O216": [2.13, 1.15, 0.31], "O240": [-1.74, 0.02, -2.18], "O253": [-1.44, -2.19, -0.9], "Si179": [2.81, -0.34, 0.15], "Si208": [-2.63, 1.18, 0.6], "Ga29": [-0.3, -1.59, 2.73], "Si188": [-1.42, -1.54, -2.41], "Al22": [1.94, 0.76, 2.77], "Al30": [-1.11, 1.56, 2.94], "O237": [-0.01, -1.71, -3.19], "O212": [2.22, 1.67, -2.64], "Si187": [-1.61, 1.17, -3.28], "O249": [3.66, -0.03, -1.23], "O222": [-0.29, 2.09, -3.18], "Si183": [3.26, 0.44, -2.73], "O210": [2.51, -0.81, -3.42], "N37": [1.98, 0.69, 4.7], "Ga60": [0.18, 0.21, 5.36]}, "top, those over 0.1 Å from the start": {"H269": [0.0, 0.0, 0.0], "H267": [0.04, 0.16, 0.89], "H268": [-0.53, 0.84, -0.01], "O166": [-1.28, 1.77, 0.04], "O164": [1.7, -1.43, -0.23], "O216": [2.15, 1.17, 0.21], "O240": [-1.45, 0.04, -2.14], "Si208": [-2.73, 1.2, 0.58], "Si188": [-1.31, -1.56, -2.41], "O237": [0.08, -1.78, -3.18], "O212": [2.14, 1.56, -2.65], "O222": [-0.29, 2.18, -3.26], "O210": [2.6, -0.87, -3.45]}, "end, those over 0.1 Å from the start": {"H269": [0.36, 0.6, -1.29], "H267": [0.64, -0.07, -1.38], "H268": [0.1, 0.36, 1.32]}}, "other_routes_in_r²SCAN": ["Its top lies 0.34 eV over the given one's, and in it O160–Si179 also forms, O164–H268 also forms, Si179–O246 also forms and N15–H268 doesn't change as named."], "run_times": ["r²SCAN relaxation in our DFT code (266 atoms): 43 s on 16 vCPUs (AMD EPYC).", "r²SCAN single point with a search for lower states in our DFT code, 4 runs (266 to 268 atoms): 146 to 323 s each on 16 vCPUs (AMD EPYC, Intel Xeon).", "sketches of the reaction's routes from a model of springs: 6 s on 2 vCPUs (AMD EPYC).", "searches for saddles and their ends with a learned potential, and not DFT (268 atoms): 91 s on one shared H100.", "r²SCAN single point in our DFT code, 2 runs (268 atoms): 64 to 94 s each on 16 vCPUs (Intel Xeon).", "r²SCAN relaxation of a reaction's end in our DFT code, 4 runs (268 atoms): 104 to 257 s each on 16 vCPUs (AMD EPYC, AMD EPYC 9755, Intel Xeon, Intel Xeon 6975P-C).", "search of the reaction's routes with the learned potential PET-MAD (268 atoms): 925 s on 16 vCPUs (Intel Xeon).", "r²SCAN elastic band in our DFT code, 2 runs (268 atoms): 1,704 to 2,218 s each on 16 vCPUs (Intel Xeon).", "HSE06 relaxation in our DFT code (266 atoms): 25 s on one H100.", "HSE06 single point with a search for lower states in our DFT code (266 atoms): 35 s on one H200.", "HSE06 relaxation of a reaction's end in our DFT code, 2 runs (268 atoms): 508 to 1,157 s each on 16 vCPUs (Intel Xeon).", "HSE06 elastic band in our DFT code (268 atoms): 5,982 s on 32 vCPUs (Intel Xeon).", "HSE06 single point with a search for lower states in our DFT code, 3 runs (268 atoms): 37 to 38 s each on one H100.", "HISS single point with a search for lower states in our DFT code, 4 runs (266 to 268 atoms): 52 to 73 s each on one H100.", "RPBE single point with a search for lower states in our DFT code, 4 runs (266 to 268 atoms): 142 to 360 s each on 16 vCPUs (AMD EPYC, Intel Xeon).", "r²SCAN+rVV10 single point with a search for lower states in our DFT code, 4 runs (266 to 268 atoms): 160 to 480 s each on 16 vCPUs (AMD EPYC, Intel Xeon).", "r²SCAN displacements of hydrogen in our DFT code, 3 runs (268 atoms): 470 to 1,233 s each on 16 vCPUs (AMD EPYC, Intel Xeon)."]}